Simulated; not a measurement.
{"formula": "Y2MgF8", "space_group": "C2/m", "property": "electronic permittivity and Born charges", "method": {"name": "HSE06 perturbation theory, with the ions held, on the structure from r²SCAN", "program": "dft", "known_error": "In our tests of HSE06 on 19 crystals without moments, the electronic permittivity was typically 2% from the measured one, and at worst 35% too low."}, "notes": ["The indices and the reflectance, at normal incidence, hold well below the gap and above the vibrations, and the polarisability is by Clausius and Mossotti's relation. A single permittivity is a mean over directions, and the single index and the reflectance follow from the mean electronic permittivity. The principal indices are listed lowest first, and the birefringence is their spread.", "Tensors have x along a and y in the plane of a and b, and a Born tensor is that of the atom at its site's listed position, with a row for each direction of the field. An element's sites are numbered in the structure's order.", "The structure's stability wasn't tested in HSE06.", "The remaining notes are on the crystal's structure and ground state.", "The gap of a halide in r²SCAN is typically 25 to 35% too narrow, by our tests."], "caution": "The crystal's structure or ground state is in some doubt; see the notes after the results.", "structure": {"cell": {"a": 9.401, "b": 7.015, "c": 4.549, "beta": 108.85}, "sites": [["Y", "4i", 0.3238, 0, 0.6205], ["Mg", "2a", 0, 0, 0], ["F", "4i", 0.1328, 0, 0.7631], ["F", "4i", 0.4191, 0, 0.2003], ["F", "8j", 0.1432, 0.1909, 0.2663]], "relaxed_in": "r²SCAN", "starting_structure": "a calculated one from the Alexandria database"}, "values": {"electronic_permittivity": 2.19, "refractive_index": 1.48, "principal_refractive_indices": [1.461, 1.48, 1.494], "birefringence": 0.033, "reflectance_below_the_gap": 0.037, "electronic_polarisability_Å3_per_formula_unit": 9.6, "electronic_permittivity_tensor": [[2.23, 0, 0], [0, 2.19, 0], [0, 0, 2.14]], "born_charges_e": [{"site": "Y", "mean": 3.6, "tensor": [[3.76, 0, -0.03], [0, 3.7, 0], [-0.05, 0, 3.34]]}, {"site": "Mg", "mean": 2.17, "tensor": [[2.33, 0, 0.02], [0, 2.03, 0], [0.11, 0, 2.17]]}, {"site": "F1", "mean": -1.13, "tensor": [[-1.7, 0, 0.33], [0, -0.77, 0], [0.36, 0, -0.94]]}, {"site": "F2", "mean": -1.22, "tensor": [[-1.47, 0, 0.1], [0, -0.7, 0], [0.1, 0, -1.48]]}, {"site": "F3", "mean": -1.17, "tensor": [[-0.88, 0.05, -0.21], [0.06, -1.62, -0.03], [-0.23, 0, -1.0]]}]}, "ground_state": {"method": "r²SCAN", "program": "dft", "energy_above_hull_meV_per_atom": 41, "magnetic_order": "none"}, "notes_on_the_results": {"notes": ["The remaining notes are on the crystal's structure and ground state.", "Learned potentials relaxed some other structures of this formula and put them higher, and DFT didn't calculate them, so one may still be lower."]}, "run_times": {"this_property": ["HSE06 single point (11 atoms, 24 k-points): 5 s on 16 vCPUs (Intel Xeon).", "HSE06 DFPT permittivity and Born charges with their ground state (11 atoms, 24 k-points, further k-points of its own for the field's response): 29 s on 16 vCPUs (Intel Xeon).", "Together these used 9.1 vCPU-minutes."]}}